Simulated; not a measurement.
{"formula": "Pd9ZnIn2", "space_group": "P4/mmm", "property": "relaxed structure and formation energy", "method": {"name": "r²SCAN", "program": "dft", "known_error": "On alloys and other crystals with few anions or none in our tests, it missed measured formation enthalpies by 0.05 eV per atom and volumes by 1.5% on average. Its competing phases and elements may have used any of our builds. Put on one zero, their energies agreed within 0.13 meV per atom in nine of ten, but about one magnetic run in fifty ended in another state."}, "notes": ["A learned potential took the relaxation's first steps, and DFT finished it. No distortion of lower symmetry was looked for, except any that an order of spins or orbitals brings, so the crystal may be unstable against one.", "The hull is built from a list of measured and predicted phases of these elements, in the same method. Most of those were relaxed by a learned potential and then loosely by DFT, which in a few left the potential's cell as it was.", "In our tests the cohesive energies of 22 transition metals missed by 0.4 eV per atom on average, and a compound carries its elements' errors in proportion.", "The states at the Fermi level are averaged over about 0.1 eV.", "A label such as Pd1 counts that element's sites, in the structure's order.", "The formation energy is relative to fcc Pd (ferromagnetic in r²SCAN, unlike the real metal; the moments lower that metal by about 10 meV per Pd atom), hcp Zn and tetragonal In.", "Our list of phases has no other structure of this formula, so none was compared."], "structure": {"cell": {"a": 3.981, "c": 11.735}, "sites": [["Pd", "1a", 0, 0, 0], ["Pd", "2e", 0, 0.5, 0.5], ["Pd", "2g", 0, 0, 0.329], ["Pd", "4i", 0, 0.5, 0.1579], ["Zn", "1c", 0.5, 0.5, 0], ["In", "2h", 0.5, 0.5, 0.3284]], "relaxed_in": "r²SCAN", "before_relaxation": {"source": "a calculated one from the Alexandria database", "space_group": "P4/mmm", "cell": {"a": 4.007, "c": 11.919}, "sites": [["Pd", "1a", 0, 0, 0], ["Pd", "2e", 0, 0.5, 0.5], ["Pd", "2g", 0, 0, 0.3295], ["Pd", "4i", 0, 0.5, 0.1583], ["Zn", "1c", 0.5, 0.5, 0], ["In", "2h", 0.5, 0.5, 0.3286]]}}, "values": {"formation_energy_eV_per_atom": -0.416, "energy_above_hull_meV_per_atom": 44, "cohesive_energy_eV_per_atom": 4.01, "band_gap_eV": 0.0, "states_at_fermi_level_per_eV_per_atom": 0.84, "unenhanced_sommerfeld_coefficient_mJ_per_K2_per_mol_of_atoms": 1.98, "density_g_per_cm3": 11.18, "volume_Å3_per_atom": 15.5, "magnetic_order": "none", "dimensions_of_bonding": 3, "is_polar": false, "nearest_neighbours_Å": {"Pd–Pd": 2.72, "Pd–Zn": 2.72, "Pd–In": 2.82}, "neighbours": {"Pd1": "8 Pd at 2.72 Å and 4 Zn at 2.82 Å [cuboctahedron]", "Pd2": "8 Pd (4 at 2.82 and 4 at 2.83 Å) and 4 In at 2.83 Å [cuboctahedron]", "Pd3": "4 In at 2.82 Å and 8 Pd at 2.83 Å [cuboctahedron]", "Pd4": "8 Pd (2 at 2.72, 4 at 2.82 and 2 at 2.83 Å), 2 Zn at 2.72 Å and 2 In at 2.82 Å [cuboctahedron]", "Zn": "12 Pd (8 at 2.72 and 4 at 2.82 Å) [cuboctahedron]", "In": "12 Pd (8 at 2.82 and 4 at 2.83 Å) [cuboctahedron]"}, "shortest_distances_of_other_pairs_Å": {"Zn–In": 3.85, "Zn–Zn": 3.98, "In–In": 3.98}, "lowest_mixture_of_other_formulas": [{"formula": "Pd4In", "space_group": "I4/m", "share_of_atoms": 0.417, "formation_energy_eV_per_atom": -0.414, "structure_is_from": "our own calculations"}, {"formula": "Pd3In", "space_group": "I4/mmm", "share_of_atoms": 0.333, "formation_energy_eV_per_atom": -0.503, "structure_is_from": "the Materials Project"}, {"formula": "Pd2Zn", "space_group": "Pnma", "share_of_atoms": 0.25, "formation_energy_eV_per_atom": -0.48, "structure_is_from": "the Materials Project"}], "energy_above_that_mixture_meV_per_atom": 44}, "notes_on_the_results": {"notes": ["No lower state came from starting with parallel or opposed spins."]}, "run_times": {"relaxation_and_ground_state": ["The learned potential PET-MAD, first guess at the structure, which DFT may not use (12 atoms): 10 s on 4 vCPUs (AMD EPYC).", "r²SCAN single point, 16 runs (12 atoms): from 10 s to 60 s (both of those: 243 k-points, spin-polarised, light settings) on 4 vCPUs, summing to 5.7 min.", "r²SCAN single point, 5 runs (spin-polarised, light settings): from 9 s to 20 s (both of those: 12 atoms, 243 k-points) on 16 vCPUs, summing to 73 s.", "r²SCAN relaxation, 2 runs (12 atoms): 9 s (196 k-points, 5 steps) and 18 s (432 k-points, 6 steps) on 16 vCPUs (Intel Xeon).", "r²SCAN single point with band energies (12 atoms, 256 k-points, bands at 126 k-points): 21 s on 16 vCPUs (Intel Xeon).", "Together these used 56 vCPU-minutes."]}}